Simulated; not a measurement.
{"formula": "Mg3(PO4)2", "space_group": "P2_1/c", "property": "relaxed structure and formation energy", "method": {"name": "r²SCAN", "program": "dft", "known_error": "On oxides and halides in our tests, it missed measured formation enthalpies by 0.07 eV per atom and volumes by 1% on average. Its competing phases and elements may have used any of our builds. Put on one zero, their energies agreed within 0.13 meV per atom in nine of ten, but about one magnetic run in fifty ended in another state."}, "notes": ["A learned potential took the relaxation's first steps, and DFT finished it. No distortion of lower symmetry was looked for, except any that an order of spins or orbitals brings, so the crystal may be unstable against one.", "The hull is built from a list of measured and predicted phases of these elements, in the same method. Most of those were relaxed by a learned potential and then loosely by DFT, which in a few left the potential's cell as it was.", "A label such as Mg1 counts that element's sites, in the structure's order.", "The formation energy is relative to hcp Mg, black P (measured enthalpies usually start from red P or else from white P, which lies higher) and O₂ molecules.", "The relaxed crystal is itself among the listed phases, one from the Materials Project.", "The gap in r²SCAN is typically 20 to 30% too narrow, by our tests."], "structure": {"cell": {"a": 5.899, "b": 4.735, "c": 10.198, "beta": 90.6}, "sites": [["Mg", "2a", 0, 0, 0], ["Mg", "4e", 0.2614, 0.0121, 0.7228], ["P", "4e", 0.2444, 0.5756, 0.903], ["O", "4e", 0.033, 0.7306, 0.8384], ["O", "4e", 0.2249, 0.2454, 0.3957], ["O", "4e", 0.2437, 0.6876, 0.0445], ["O", "4e", 0.442, 0.6911, 0.8231]], "relaxed_in": "r²SCAN", "before_relaxation": {"source": "a calculated one from the Materials Project", "space_group": "P2_1/c", "cell": {"a": 5.89, "b": 4.726, "c": 10.195, "beta": 90.8}, "sites": [["Mg", "2a", 0, 0, 0], ["Mg", "4e", 0.2624, 0.0125, 0.7223], ["P", "4e", 0.2441, 0.5753, 0.903], ["O", "4e", 0.032, 0.7297, 0.8388], ["O", "4e", 0.225, 0.2456, 0.3958], ["O", "4e", 0.2448, 0.6873, 0.0443], ["O", "4e", 0.4408, 0.6909, 0.823]]}}, "values": {"formation_energy_eV_per_atom": -2.854, "energy_above_hull_meV_per_atom": 0, "cohesive_energy_eV_per_atom": 5.52, "band_gap_eV": 6.17, "gap_is_direct": true, "least_direct_gap_eV": 6.17, "density_g_per_cm3": 3.06, "volume_Å3_per_atom": 10.96, "magnetic_order": "none", "dimensions_of_bonding": 3, "is_polar": false, "nearest_neighbours_Å": {"P–O": 1.53, "Mg–O": 2.0}, "neighbours": {"Mg1 and Mg2": "6 O at 2.00 to 2.24 Å [MgO₆ octahedron, uneven bonds, angles 68 to 116°]", "P": "4 O (2 at 1.53, 1 at 1.54 and 1 at 1.58 Å)", "O1": "1 P at 1.58 Å and 3 Mg (1 at 2.10, 1 at 2.11 and 1 at 2.24 Å)", "O2, O3 and O4": "1 P at 1.53 to 1.54 Å and 2 Mg at 2.00 to 2.12 Å"}, "shortest_distances_of_other_pairs_Å": {"Mg–Mg": 3.24}, "lowest_mixture_of_other_formulas": [{"formula": "Mg2P2O7", "space_group": "P2_1/c", "share_of_atoms": 0.846, "formation_energy_eV_per_atom": -2.772, "structure_is_from": "the Materials Project"}, {"formula": "MgO", "space_group": "Fm-3m", "share_of_atoms": 0.154, "formation_energy_eV_per_atom": -2.973, "structure_is_from": "the Materials Project"}], "energy_above_that_mixture_meV_per_atom": -51}, "measured": ["Measured: density 2.76 g/cm³ (farringtonite).", "Measured: density 2.74 g/cm³ (farringtonite, measured specific gravity).", "Measured: density 2.76 g/cm³ (farringtonite, calculated X-ray density).", "Measured: formation enthalpy -3790 kJ/mol, or -3.022 eV/atom.", "Measured: formation enthalpy -3780 kJ/mol (powder, 298 K, tabulated thermochemical value).", "Measured: formation enthalpy -3780.7 kJ/mol (298 K).", "Measured: volume 12.18 Å³/atom (diffraction).", "Measured: volume 10.99 Å³/atom (diffraction).", "Measured: volume 12.24 Å³/atom (296 K, diffraction)."], "notes_on_the_results": {"notes": ["Through its 6 O, Mg1 shares edges with 2 Mg and 2 P, and corners with 4 Mg (Mg–O–Mg 117 to 123°) and 2 P. Through its 6 O, Mg2 shares edges with 1 Mg and 1 P, and corners with 6 Mg (Mg–O–Mg 117 to 129°) and 4 P. Through its 4 O, P shares edges with 2 Mg, and corners with 5 Mg.", "Another structure of this formula, a measured one (COD 2017953) in space group P2_1/c too, lies 1 meV per atom below the crystal, which counts as a tie, and its volume is about 11% larger.", "No moments survive from a start with parallel spins.", "The band gap is direct, at Γ."]}, "run_times": {"relaxation_and_ground_state": ["The learned potential PET-MAD, first guess at the structure, which DFT may not use (26 atoms): 14 s on 4 vCPUs (AMD EPYC).", "r²SCAN single point, 2 runs (26 atoms): 7 s (36 k-points, spin-polarised) and 10 s (128 k-points) on 16 vCPUs (AMD EPYC).", "r²SCAN relaxation (26 atoms, 36 k-points, 5 steps): 7 s on 16 vCPUs (AMD EPYC).", "r²SCAN single point with band energies (26 atoms, 36 k-points, bands at 92 k-points): 9 s on 16 vCPUs (AMD EPYC).", "r²SCAN single point with band energies (26 atoms, 36 k-points, bands at 5 k-points): 7 s on 4 vCPUs (AMD EPYC).", "Together these used 10 vCPU-minutes."]}}